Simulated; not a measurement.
{"formula": "ThOS", "space_group": "P4/nmm", "property": "the gap and the moments in HISS, a hybrid with two range separations", "method": {"name": "a middle-range hybrid, starting from the crystal as relaxed in r²SCAN", "program": "dft", "run_in": "HISS", "in_general": "HISS has exact exchange only at middle range (Lucero et al., 2012). Spin–orbit coupling and zero-point motion are left out. Allowing for those, in our tests it usually beat HSE06 in main-group semiconductors above 1.5 eV (tetrahedral ones mostly within 0.3), copper and silver halides, and wide-gap ionic crystals, though there it stays too narrow. Narrower gaps were too wide, and transition-metal oxides' by up to 3 eV. The DFT code gives the levels and the moments, and our own scripts find the band edges among them.", "caveats": ["The authors of HISS fitted its three parameters partly to the band gaps of a small set of solids, and this crystal may have been among them."]}, "notes": ["The DFT code calculated the crystal as relaxed in r²SCAN, with no atom moved, in HISS, which has exact exchange only at middle range, on PBE: at most 36%, where two electrons are 0.8 Å apart, and none where they meet or are far apart."], "structure": {"origin_choice": 2, "cell": {"a": 3.977, "c": 6.772}, "sites": [["Th", "2c", 0.25, 0.25, 0.1995], ["O", "2a", 0.75, 0.25, 0], ["S", "2c", 0.25, 0.25, 0.6393]], "relaxed_in": "r²SCAN", "starting_structure": "a measured one from the Crystallography Open Database"}, "values": {"band_gap_by_HISS_in_eV": 2.52, "excess_of_the_least_direct_gap_over_the_band_gap_by_HISS_in_eV": 0}, "notes_on_the_results": {"notes": ["Band gap (HISS): 2.52 eV, direct, at Γ. r²SCAN's own gap is 1.53 eV, and direct."]}, "run_times": {"this_calculation": ["HISS single point (6 atoms, 108 k-points): 17 s on 16 vCPUs (AMD EPYC)."]}}